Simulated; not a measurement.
{"formula": "Tl2SrUS4", "space_group": "P2/m", "property": "Bader charges", "method": {"name": "r²SCAN+rVV10, with Bader's analysis of the density", "program": "our DFT code", "known_error": "In our tests on over 100 crystals, our DFT code's and VASP's mean charges of an element differed by 0.01 e in the median, and by about 0.3 e at most, in perchlorates, where our DFT code's match a calculation with all the electrons."}, "notes": ["A Bader charge is not an oxidation state: in a salt it's usually smaller, and in an alloy it also counts how the atoms share the space.", "Our own script averages the atoms' charges, and gives any maximum of the density on a bond between two like atoms of a non-metal or metalloid to those atoms.", "The values leave out spin–orbit coupling.", "The remaining notes are on the crystal's structure and ground state.", "A partly filled 5f shell has several states in r²SCAN, and a calculation can end in one that is up to 0.1 eV per atom above the lowest, with another gap and another ranking of the magnetic orders.", "The ground state's moments on uranium are the spins alone, without the orbital moments that spin–orbit coupling brings. The real moments on uranium, and their order, may be quite different, or they may vanish.", "r²SCAN puts the filled 5f levels of uranium too high and the empty ones too low, so the real gap may be much wider than r²SCAN's.", "The ground state's two gaps alone don't show whether spin–orbit coupling has inverted the bands.", "With spin–orbit coupling a gap in r²SCAN+rVV10 is usually too narrow, unless the bands are inverted, so it needn't be nearer the real one than the gap without.", "r²SCAN+rVV10 can choose the wrong magnetic order, or give one to a crystal that really has none."], "values": {"mean_charges_e": {"Tl": 0.6, "Sr": 1.51, "U": 2.1, "S": -1.2}, "mean_basin_volumes_Å3": {"Tl": 31.1, "Sr": 18.4, "U": 20.1, "S": 30.2}}, "structure": {"cell": {"a": 7.208, "b": 4.17, "c": 7.752, "beta": 108.03}, "sites": [["Tl", "1a", 0, 0, 0], ["Tl", "1e", 0.5, 0.5, 0], ["Sr", "1f", 0, 0.5, 0.5], ["U", "1g", 0.5, 0, 0.5], ["S", "2m", 0.265, 0, 0.706], ["S", "2n", 0.2853, 0.5, 0.2967]], "relaxed_in": "r²SCAN+rVV10", "starting_structure": "a calculated one from the Alexandria database"}, "ground_state": {"method": "r²SCAN+rVV10", "program": "our DFT code", "energy_above_hull_meV_per_atom": 33, "magnetic_order": "antiferromagnetic"}, "run_times": {"this_property": ["Our DFT code, r²SCAN+rVV10 single point with Bader charges (16 atoms, 100 k-points, spin-polarised): 51 s on 16 vCPUs (AMD EPYC)."]}}